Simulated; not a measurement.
{"formula": "Be2Si2As3P", "space_group": "C2", "property": "point defect", "of": {"defect": "As on P's site"}, "method": {"name": "r²SCAN supercell at one k-point, searched from several starting structures in PBEsol, corrected for its size, and set against HSE06's band edges", "program": "VASP 6.6.1, with our DFT code for the band edges and the permittivity, and pydefect 0.10.1 for the correction", "known_error": "This sort of defect wasn't checked systematically, but donors' levels deeper than 0.1 eV were 0.4 eV from measured ones on average, and anion vacancies' 0.6 eV; formation energies were 0.5 eV off for Schottky and Frenkel pairs, nearly all in halides, and a like calculation of neutral oxygen vacancies was 0.8 eV off."}, "notes": ["Charges from +2 to −2 were calculated, in a supercell of 48 atoms whose images lie 9.9 Å apart. There, at one mean-value k-point, away from Γ, VASP relaxed 15 defect structures with PBEsol, and then, with r²SCAN, the best at each charge that the defect held. A relaxation stops, often at its first step in the second functional, once it is predicted to gain under 4 meV more in the first or 8 meV in the second, and that gain is counted. One that runs out of steps may have up to 50 meV left. The size correction (after Kumagai and Oba) uses a static permittivity of 10.3 to 10.7 by axis.", "An electron that might trap itself beside it wasn't sought. Only the nearest neighbours are listed, so longer bonds may be left out.", "The remaining notes are on the crystal's structure and ground state.", "The gap in r²SCAN is typically 20 to 30% too narrow, by our tests."], "structure": {"cell": {"a": 11.766, "b": 5.283, "c": 5.275, "beta": 116.52}, "sites": [["Be", "4c", 0.1219, 0, 0.8638], ["Si", "4c", 0.1232, 0.5138, 0.379], ["As", "2a", 0, 0.2419, 0], ["As", "4c", 0.25, 0.2577, 0.7682], ["P", "2b", 0, 0.7697, 0.5]], "relaxed_in": "r²SCAN", "starting_structure": "a calculated one from the Open Quantum Materials Database"}, "values": {"host_band_gap_eV": 1.6, "stable_charges": [0], "transition_levels": [], "formation_energy_with_fermi_level_at_valence_band_top_eV": {"0": -0.01}, "formation_energy_with_fermi_level_in_mid_gap_eV": -0.01, "growth_for_these_energies": {"favours_the_defect": "most", "chemical_potentials_from_elements_at_0_K_eV": {"As": 0.0, "P": -0.31}, "in_equilibrium_with": ["solid BeSiAs₂ from the Materials Project", "solid BeSiP₂ from the Materials Project"]}}, "ground_state": {"method": "r²SCAN", "program": "our DFT code", "energy_above_hull_meV_per_atom": 4, "magnetic_order": "none"}, "notes_on_the_results": {"notes": ["Aligned by the mean electrostatic potential, HSE06's valence-band top lies 0.26 eV below r²SCAN's, and its conduction-band bottom 0.09 eV above r²SCAN's, whose gap is 1.25 eV with the supercell's settings. Unless it is said below, a deep level stays put while those edges move, so its depth changes by that edge's shift.", "The defect is neutral at every Fermi level, with no level in the gap.", "At a charge of 0, it has 2 Be at 2.24 Å and 2 Si at 2.35 Å, where P had 2 Be at 2.18 Å and 2 Si at 2.27 Å.", "These energies put the crystal 4 meV per atom above its competing phases of other formulas, which is within the functional's error, so it is taken as level with them, which narrows the chemical potentials' range or fixes them.", "When neutral it costs about nothing, so it mixes freely with the host."]}, "run_times": {"this_property": ["Our DFT code, r²SCAN single point (8 atoms, 60 k-points): 9 s on 4 vCPUs (AMD EPYC).", "Our DFT code, HSE06 single point with band energies, 2 runs (8 atoms, 5×5×5 k-mesh, bands at 1 k-point): 63 to 67 s each on 16 vCPUs (AMD EPYC).", "Our DFT code, r²SCAN single point with band energies (8 atoms, 128 k-points, bands at 4 k-points): 13 s on 4 vCPUs (AMD EPYC).", "Our DFT code, r²SCAN DFPT Γ-point phonons, permittivity and Born charges with their ground state (8 atoms, 147 k-points, 9×9×9 k-mesh for the density and further k-points of its own for the field's response): 96 s on 16 vCPUs (AMD EPYC).", "pydefect, finite-size charge corrections, 12 runs: 2 to 4 s each on 4 vCPUs, summing to 26 s.", "Its runs, timed or not, include those on the perfect crystal, and any on an element, but not those behind its hull of competing phases."]}}